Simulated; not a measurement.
{"formula": "AgBi5S8", "space_group": "F-43m", "property": "spin–orbit splittings at the band edges", "method": {"name": "r²SCAN with spin–orbit coupling", "program": "dft", "known_error": "In our tests on 11 semiconductors with no atom heavier than tellurium, r²SCAN's split-off energies were typically 5% under the measured ones (in Carrier and Wei, arXiv:cond-mat/0403409), while its gaps are usually too narrow, and its spin splittings have had only one test against measurement (Sakano et al., arXiv:1205.3005)."}, "notes": ["The bands, and so the gap, were made self-consistent with spin–orbit coupling, with no atom moved.", "Coordinates of k are in the reciprocal axes of the conventional cell.", "The remaining notes are on the crystal's structure and ground state.", "r²SCAN+rVV10 puts Cu's and Ag's filled d levels too high, so such a compound's gap is typically 0.6 to 1.1 eV too narrow, and can close.", "With spin–orbit coupling a gap in r²SCAN+rVV10 is usually too narrow, so it needn't be nearer the real one than the gap without."], "structure": {"cell": {"a": 11.561}, "sites": [["Ag", "4a", 0, 0, 0], ["Bi", "4c", 0.25, 0.25, 0.25], ["Bi", "16e", 0.6295, 0.6295, 0.6295], ["S", "16e", 0.3829, 0.3829, 0.3829], ["S", "16e", 0.87, 0.87, 0.87]], "relaxed_in": "r²SCAN+rVV10", "starting_structure": "a calculated one from the Alexandria database"}, "values": {"r²SCAN_gap_without_the_coupling_eV": 1.77, "r²SCAN_gap_with_the_coupling_eV": 1.21, "valence_top_at": "near k = (0.5, 0.5, 0)", "conduction_bottom_at": "Γ", "valence_spin_splitting_meV": 7, "conduction_spin_splitting_meV": 0, "conduction_spin_splitting_coefficient_α_eV_Å": "under 0.05"}, "ground_state": {"method": "r²SCAN+rVV10", "program": "dft", "energy_above_hull_meV_per_atom": 65, "magnetic_order": "none"}, "notes_on_the_results": {"notes": ["Without the coupling, neither edge is a threefold level that lies clear of the other bands, so no split-off energy is given.", "Spins at the valence edge: the band's two branches lie 7.2 meV apart. The edge is a valley away from the k-points at which time reversal makes them meet, so it has no linear coefficient. Of such points the band comes nearest to the edge at X, 118 meV lower, near which its branches part by 2αk, with α of 0.11 eV Å across [1 0 0] and next to nothing along it.", "Spins at the conduction edge: the band's two branches lie within 1 meV of each other. Near Γ they have no splitting that is linear in k, or one with a coefficient under 0.05 eV Å."]}, "run_times": {"this_property": ["r²SCAN single point, 2 runs (14 atoms): 13 s (5×5×5 k-mesh) and 14 s (3×3×3 k-mesh) on 4 vCPUs.", "r²SCAN single point with band energies, 2 runs (14 atoms, 3×3×3 k-mesh): 14 s (bands at 22 k-points) and 47 s (bands at 33 k-points) on 4 vCPUs.", "r²SCAN+SOC single point with band energies (14 atoms, 3×3×3 k-mesh, with a search for the band edges over many further k-points): 40 s on 16 vCPUs (AMD EPYC).", "Together these used 17 vCPU-minutes."]}}